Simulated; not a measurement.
{"formula": "Cu2P2O7", "space_group": "C2/m", "property": "dielectric response", "method": {"name": "r²SCAN finite displacements for the vibrations and the Born charges, by forces and Berry phases, and HSE06 perturbation theory for the electronic permittivity, at 0 K, in its magnetic order", "program": "dft", "known_error": "In our tests of this method on magnetic insulators in which HSE06 gave a value, most of them with a U, the electronic permittivity was typically 5% from the measured one (12 crystals, whose mean errors reached 10%), and the static one typically 7% (15, many measured at room temperature, whose mean errors reached 21%)."}, "notes": ["Perturbation theory here doesn't take r²SCAN with spin, so the electronic permittivity is HSE06's, on the same structure.", "The indices and the reflectance, at normal incidence, hold well below the gap and above the vibrations, and the polarisability is by Clausius and Mossotti's relation. A single permittivity is a mean over directions, and the single index and the reflectance follow from the mean electronic permittivity. The principal indices are listed lowest first, and the birefringence is their spread.", "Tensors have x along a and y in the plane of a and b, and a Born tensor is that of the atom at its site's listed position, with a row for each direction of the field. An element's sites are numbered in the structure's order.", "The listed frequencies are harmonic, at Γ and transverse, with each degenerate set given once. Stability away from Γ wasn't calculated.", "The remaining notes are on the crystal's structure and ground state.", "r²SCAN can choose the wrong magnetic order, or give one to a crystal that really has none."], "caution": "The crystal's structure or ground state is in some doubt; see the notes after the results.", "structure": {"cell": {"a": 6.947, "b": 8.122, "c": 4.576, "beta": 110.08}, "sites": [["Cu", "4g", 0, 0.3118, 0], ["P", "4i", 0.199, 0, 0.4085], ["O", "2c", 0, 0, 0.5], ["O", "4i", 0.3786, 0, 0.7223], ["O", "8j", 0.2018, 0.1551, 0.2275]], "relaxed_in": "r²SCAN", "starting_structure": "a calculated one from the Materials Project"}, "values": {"static_permittivity": 8.1, "electronic_permittivity": 3.1, "ionic_permittivity": 5.0, "refractive_index": 1.76, "principal_refractive_indices": [1.665, 1.794, 1.819], "birefringence": 0.153, "reflectance_below_the_gap": 0.076, "electronic_polarisability_Å3_per_formula_unit": 11.9, "static_permittivity_tensor": [[7.78, 0, -2.34], [0, 6.96, 0], [-2.34, 0, 9.56]], "electronic_permittivity_tensor": [[2.88, 0, 0.19], [0, 3.31, 0], [0.19, 0, 3.11]], "born_charges_e": [{"site": "Cu", "mean": 2.19, "tensor": [[1.86, 0, 0.26], [0, 2.68, 0], [0.33, 0, 2.02]]}, {"site": "P", "mean": 4.13, "tensor": [[3.96, 0, 0.29], [0, 4.02, 0], [-0.12, 0, 4.43]]}, {"site": "O1", "mean": -2.05, "tensor": [[-3.84, 0, 0.76], [0, -1.01, 0], [0.78, 0, -1.3]]}, {"site": "O2", "mean": -1.83, "tensor": [[-1.37, 0, -0.79], [0, -1.62, 0], [-0.71, 0, -2.5]]}, {"site": "O3", "mean": -1.73, "tensor": [[-1.26, 0.09, -0.07], [0.01, -2.29, 0.8], [0.06, 0.88, -1.65]]}], "infrared_active_frequencies_cm-1": [71, 85, 147, 204, 317, 391, 402, 452, 499, 528, 594, 931, 1042, 1106, 1123], "permittivity_that_each_adds": [0.24, 1.67, 0.5, 0.35, 0.47, 0.04, 0.16, 0.08, 0.07, 0.45, 0.13, 0.18, 0.3, 0.1, 0.25], "other_optical_frequencies_cm-1": [91, 153, 208, 212, 314, 352, 355, 401, 421, 529, 578, 717, 1025, 1078, 1131], "highest_polar_longitudinal_frequency_cm-1": 1254}, "ground_state": {"method": "r²SCAN", "program": "dft", "energy_above_hull_meV_per_atom": 0, "magnetic_order": "antiferromagnetic"}, "notes_on_the_results": {"notes": ["Of the 5.00 that the ions add to the mean permittivity, 1.67 comes from the vibration at 85 cm⁻¹ (kinetic energy 57% O, 33% Cu and 10% P), 0.50 from that at 147 cm⁻¹ (65% O and 29% Cu) and 0.47 from that at 317 cm⁻¹ (49% O and 42% Cu). The lowest vibration that adds 0.1 or more is at 71 cm⁻¹ (92% O), and adds 0.24. The polar vibrations' mean frequency, weighted by what each adds and taken over inverse squares, is 125 cm⁻¹.", "The lowest optical vibration's kinetic energy is 92% O, and the highest one's 58% O and 42% P.", "The structure's symmetry forbids piezoelectricity.", "For comparison, the crystal was relaxed again and calculated wholly in PBEsol, with a U of 7 eV on Cu. Its volume there is 0.1% smaller. That gives a mean electronic permittivity of 3.81 and a static one of 10.5, with the lowest vibration at 68 cm⁻¹. That relaxation, and any run in PBEsol with phonons or Berry phases, count in this record's times, but not in its values.", "The remaining notes are on the crystal's structure and ground state.", "Without a U, the gap in r²SCAN of a compound with moments on an open d shell can be several times too narrow."]}, "run_times": {"this_property": ["r²SCAN finite-difference Γ-point phonons with their ground state (22 atoms, 60 k-points, spin-polarised): 17 min on 16 vCPUs (AMD EPYC).", "r²SCAN single point with Berry-phase polarisation, 20 runs (22 atoms, 140 k-points, spin-polarised): 61 s to 2.2 min each on 16 vCPUs (AMD EPYC), summing to 38 min.", "HSE06 single point (22 atoms, 20 k-points, spin-polarised): 24 s on 16 vCPUs (AMD EPYC).", "HSE06 DFPT permittivity and Born charges with their ground state (22 atoms, 20 k-points, spin-polarised): 13 min on 32 vCPUs (AMD EPYC).", "PBEsol+U single point, 4 runs (22 atoms, spin-polarised): from 7 s to 8 s (both of those: 40 k-points) on 4 vCPUs (AMD EPYC), summing to 29 s.", "PBEsol+U single point (22 atoms, 162 k-points, spin-polarised): 11 s on 16 vCPUs (AMD EPYC).", "PBEsol+U search for the lowest filling of the orbitals, 2 runs (22 atoms, 12 k-points, spin-polarised, light settings): 5 to 11 s each on 4 vCPUs (AMD EPYC).", "PBEsol+U relaxation (22 atoms, 40 k-points, spin-polarised, 6 steps): 10 s on 16 vCPUs (AMD EPYC).", "PBEsol+U single point with band energies, 3 runs (22 atoms, 162 k-points, spin-polarised): from 14 s (bands at 40 k-points) to 23 s (bands at 110 k-points) on 16 vCPUs (AMD EPYC), summing to 52 s.", "PBEsol+U DFPT Γ-point phonons, permittivity and Born charges with their ground state (22 atoms, 60 k-points, 144-point k-mesh for the field's response in a reduced basis, spin-polarised): 21 min on 16 vCPUs (AMD EPYC).", "Together these used 28 vCPU-hours."]}}